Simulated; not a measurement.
{"formula": "BaLa2Ru", "space_group": "R-3m", "property": "Bader charges", "method": {"name": "r²SCAN, with Bader's analysis of the density", "program": "our DFT code", "known_error": "In our tests on over 100 crystals, our DFT code's and VASP's mean charges of an element differed by 0.01 e in the median, and by about 0.3 e at most, in perchlorates, where our DFT code's match a calculation with all the electrons."}, "notes": ["A Bader charge is not an oxidation state: in a salt it's usually smaller, and in an alloy it also counts how the atoms share the space.", "Our own script averages the atoms' charges, and gives any maximum of the density on a bond between two like atoms of a non-metal or metalloid to those atoms.", "Electrons between the atoms, as in an electride, count as an atom's unless the density has a maximum there."], "caution": "The crystal's structure or ground state is in some doubt; see the notes after the results.", "structure": {"cell": {"a": 4.225, "c": 30.907}, "sites": [["Ba", "3a", 0, 0, 0], ["La", "6c", 0, 0, 0.214], ["Ru", "3b", 0, 0, 0.5]], "relaxed_in": "r²SCAN", "starting_structure": "a calculated one from the Alexandria database"}, "values": {"mean_charges_e": {"Ba": 0.18, "La": 0.85, "Ru": -1.87}, "mean_basin_volumes_Å3": {"Ba": 54.4, "La": 35.3, "Ru": 34.0}}, "ground_state": {"method": "r²SCAN", "program": "our DFT code", "energy_above_hull_meV_per_atom": 85, "magnetic_order": "ferromagnetic", "kind_of_order_is_decided_in_this_method": false}, "notes_on_the_results": {"notes": ["The remaining notes are on the crystal's structure and ground state.", "Another structure of this formula, one from Alexandria in space group Pmmn, lies 48 meV per atom below the crystal.", "The magnetic order is undecided, since a rougher run with opposed spins, which are slight within the atomic spheres, ended near or below parallel spins and wasn't followed up. DFT often gives a metal weak moments that the real one lacks, so this one's may not be real."]}, "run_times": {"this_property": ["Our DFT code, r²SCAN single point with Bader charges, 2 runs (4 atoms, 1,728 k-points, spin-polarised): 37 s to 3.2 min each on 16 vCPUs."]}}